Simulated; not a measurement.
{"formula": "Na2ZrOsO6", "space_group": "Fm-3m", "property": "relaxed structure and formation energy", "method": {"name": "r²SCAN", "program": "dft", "known_error": "On oxides and halides in our tests, it missed measured formation enthalpies by 0.07 eV per atom and volumes by 1% on average. Its competing phases and elements may have used any of our builds. Put on one zero, their energies agreed within 0.13 meV per atom in nine of ten, but about one magnetic run in fifty ended in another state."}, "notes": ["A learned potential took the relaxation's first steps, and DFT finished it. No distortion of lower symmetry was looked for, except any that an order of spins or orbitals brings, so the crystal may be unstable against one.", "The values with spin–orbit coupling rest on a further run, with no atom moved and the spins started along c. All the others leave it out.", "The hull is built from a list of measured and predicted phases of these elements, in the same method. Most of those were relaxed by a learned potential and then loosely by DFT, which in a few left the potential's cell as it was.", "In our tests the cohesive energies of 22 transition metals missed by 0.4 eV per atom on average, and a compound carries its elements' errors in proportion.", "The states at the Fermi level are averaged over about 0.1 eV.", "The formation energy is relative to bcc Na, ω-Zr (lower in r²SCAN than its usual form), hcp Os and O₂ molecules.", "Our list of phases has no other structure of this formula, so none was compared.", "Without a U, r²SCAN can turn an insulating oxide or halide with moments into a metal.", "The magnetic orders were compared without spin–orbit coupling, which is strong on Os, and can change which is lowest.", "r²SCAN can give a metal moments that are too large, or that the real one lacks, and can choose the wrong order."], "structure": {"cell": {"a": 7.919}, "sites": [["Na", "8c", 0.25, 0.25, 0.25], ["Zr", "4a", 0, 0, 0], ["Os", "4b", 0.5, 0.5, 0.5], ["O", "24e", 0.2607, 0, 0]], "relaxed_in": "r²SCAN", "before_relaxation": {"source": "a calculated one from the Open Quantum Materials Database", "space_group": "Fm-3m", "cell": {"a": 7.936}, "sites": [["Na", "8c", 0.25, 0.25, 0.25], ["Zr", "4a", 0, 0, 0], ["Os", "4b", 0.5, 0.5, 0.5], ["O", "24e", 0.2605, 0, 0]]}}, "values": {"formation_energy_eV_per_atom": -2.157, "energy_above_hull_meV_per_atom": 36, "cohesive_energy_eV_per_atom": 5.46, "band_gap_eV": 0.0, "states_at_fermi_level_per_eV_per_atom": 0.3, "unenhanced_sommerfeld_coefficient_mJ_per_K2_per_mol_of_atoms": 0.7, "density_g_per_cm3": 5.66, "volume_Å3_per_atom": 12.42, "magnetic_order": "antiferromagnetic", "kind_of_order_is_decided_in_this_method": true, "net_moment_μB_per_formula_unit": 0.0, "formation_energy_with_spin_orbit_eV_per_atom": -2.163, "band_gap_with_spin_orbit_eV": 0.0, "states_at_fermi_level_with_spin_orbit_per_eV_per_atom": 0.29, "dimensions_of_bonding": 3, "is_polar": false, "nearest_neighbours_Å": {"Os–O": 1.9, "Zr–O": 2.06, "Na–O": 2.8}, "neighbours": {"Na": "12 O at 2.80 Å [NaO₁₂ cuboctahedron]", "Zr": "6 O at 2.06 Å [ZrO₆ octahedron]", "Os": "6 O at 1.90 Å [OsO₆ octahedron]", "O": "1 Os at 1.90 Å, 1 Zr at 2.06 Å (Os–O–Zr 180°) and 4 Na at 2.80 Å"}, "shortest_distances_of_other_pairs_Å": {"Na–Zr": 3.43, "Na–Os": 3.43, "Na–Na": 3.96, "Zr–Os": 3.96}, "lowest_mixture_of_other_formulas": [{"formula": "Na2OsO4", "space_group": "Pba2", "share_of_atoms": 0.7, "formation_energy_eV_per_atom": -1.529, "structure_is_by_analogy": true}, {"formula": "ZrO2", "space_group": "P2_1/c", "share_of_atoms": 0.3, "formation_energy_eV_per_atom": -3.742, "structure_is_from": "the Materials Project"}], "energy_above_that_mixture_meV_per_atom": 36}, "notes_on_the_results": {"notes": ["Through its 12 O, Na shares faces with 6 Na, 4 Zr and 4 Os, and corners with 12 Na. Through its 6 O, Zr shares faces with 8 Na, and corners with 6 Os. Through its 6 O, Os shares faces with 8 Na, and corners with 6 Zr.", "Its electrons could fill whole bands, but these overlap the next by at least 1.16 eV."]}, "run_times": {"relaxation_and_ground_state": ["The learned potential PET-MAD, first guess at the structure, which DFT may not use (10 atoms): 11 s on 4 vCPUs (AMD EPYC).", "r²SCAN single point, 22 runs: from 7 s (10 atoms, 4×4×4 k-mesh, spin-polarised) to 35 s (20 atoms, 108 k-points, spin-polarised, light settings) on 4 vCPUs (Intel Xeon), summing to 5.2 min.", "r²SCAN single point (20 atoms, 512 k-points, spin-polarised): 36 s on 16 vCPUs (Intel Xeon).", "r²SCAN relaxation, 8 runs (spin-polarised): from 7 s (10 atoms, 7×7×7 k-mesh, 5 steps) to 62 s (20 atoms, 512 k-points, 5 steps) on 16 vCPUs (Intel Xeon), summing to 2.5 min.", "r²SCAN single point with band energies (20 atoms, 512 k-points, bands at 98 k-points, spin-polarised): 51 s on 16 vCPUs (Intel Xeon).", "r²SCAN single point with density of states (20 atoms, 108 k-points, 864-point k-mesh for the density of states, spin-polarised): 36 s on 16 vCPUs (Intel Xeon).", "r²SCAN+SOC single point with density of states (20 atoms, 108 k-points, 864-point k-mesh for the density of states): 2.9 min on 16 vCPUs (Intel Xeon).", "Together these used 2.4 vCPU-hours."]}}